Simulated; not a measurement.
{"formula": "Cs3KCd2Cl8", "space_group": "P-3m1", "property": "spin–orbit splittings at the band edges", "method": {"name": "r²SCAN with spin–orbit coupling", "program": "dft", "known_error": "In our tests on 11 semiconductors with no atom heavier than tellurium, r²SCAN's split-off energies were typically 5% under the measured ones (in Carrier and Wei, arXiv:cond-mat/0403409), while its gaps are usually too narrow, and its spin splittings have had only one test against measurement (Sakano et al., arXiv:1205.3005)."}, "notes": ["The bands, and so the gap, were made self-consistent with spin–orbit coupling, with no atom moved.", "The crystal has an inversion, which with time reversal keeps every level twofold, so no band's spins are split.", "The remaining notes are on the crystal's structure and ground state.", "The gap of a halide in r²SCAN+rVV10 is typically 25 to 35% too narrow, by our tests."], "values": {"r²SCAN_gap_without_the_coupling_eV": 4.78, "r²SCAN_gap_with_the_coupling_eV": 4.74, "valence_top_at": "Γ", "conduction_bottom_at": "Γ", "valence_spin_splitting_meV": 0, "valence_spin_splitting_coefficient_α_eV_Å": 0, "conduction_spin_splitting_meV": 0, "conduction_spin_splitting_coefficient_α_eV_Å": 0}, "structure": {"cell": {"a": 7.556, "c": 9.859}, "sites": [["Cs", "1a", 0, 0, 0], ["Cs", "2d", "1/3", "2/3", 0.3918], ["K", "1b", 0, 0, 0.5], ["Cd", "2d", "1/3", "2/3", 0.8172], ["Cl", "2d", "1/3", "2/3", 0.0601], ["Cl", "6i", 0.1667, 0.8333, 0.6981]], "relaxed_in": "r²SCAN+rVV10", "starting_structure": "a calculated one from the Alexandria database"}, "ground_state": {"method": "r²SCAN+rVV10", "program": "dft", "energy_above_hull_meV_per_atom": 79, "magnetic_order": "none"}, "notes_on_the_results": {"notes": ["Without the coupling, neither edge is a threefold level that lies clear of the other bands, so no split-off energy is given."]}, "run_times": {"this_property": ["r²SCAN single point, 2 runs (14 atoms): 15 s (18 k-points) and 24 s (100 k-points) on 4 vCPUs (Intel Xeon).", "r²SCAN single point with band energies, 2 runs (14 atoms, 18 k-points): 13 s (bands at 3 k-points) and 26 s (bands at 24 k-points) on 4 vCPUs (Intel Xeon).", "r²SCAN+SOC single point with band energies (14 atoms, 18 k-points, with a search for the band edges over many further k-points): 15 s on 16 vCPUs (Intel Xeon).", "Together these used 9.2 vCPU-minutes."]}}